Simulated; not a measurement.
{"formula": "Ba2Ir", "space_group": "C2/m", "property": "electric field gradients and quadrupole couplings", "method": {"name": "r²SCAN+rVV10", "program": "our DFT code", "known_error": "In our tests on 74 crystals, 83 quadrupole couplings of various elements lay typically 10% from the measured ones, and within 25% four times in five, though small ones can be far off."}, "notes": ["The gradients are for atoms at rest. Vzz is the tensor's principal value of largest size. A coupling is the size of eQVzz/h, for the isotope's tabulated quadrupole moment Q (Stone, IAEA, INDC(NDS)-0833, 2021). A site's number counts its element's sites in the structure's order. The gradients are calculated with harder PAW data than usual, which can change the gradients at elements other than Ir by about a tenth.", "Spin–orbit coupling is left out, which can move the gradients at and beside Ir. In our tests it moved some heavy elements' by next to nothing, and Bi's in Bi₂Se₃ by over half.", "The gradient at Ir is less sure than the known error says. In our repeats of gradients over 0.3 × 10²¹ V/m² that passed our other checks, our DFT code's and VASP's sizes differed by over a quarter at 17 of 48 sites of Ni and 12 of 44 of Ir, against 4% of all others."], "caution": "Some of these results are doubtful; see the notes after them.", "values": {"sites": {"Ba1": {"Vzz_1e21_V_per_m2": 7.53, "asymmetry": 0.37, "isotope": "137Ba", "quadrupole_coupling_size_MHz": 42.9, "highest_NQR_line_MHz": 22.0}, "Ba2": {"Vzz_1e21_V_per_m2": 2.92, "asymmetry": 0.57, "isotope": "137Ba", "quadrupole_coupling_size_MHz": 16.7, "highest_NQR_line_MHz": 8.79}}}, "structure": {"cell": {"a": 14.595, "b": 4.327, "c": 9.63, "beta": 128.32}, "sites": [["Ba", "4i", 0.0537, 0, 0.2503], ["Ba", "4i", 0.2879, 0, 0.1987], ["Ir", "4i", 0.4067, 0, 0.9861]], "relaxed_in": "r²SCAN+rVV10", "starting_structure": "a calculated one from the Alexandria database"}, "ground_state": {"method": "r²SCAN+rVV10", "program": "our DFT code", "energy_above_hull_meV_per_atom": 84, "magnetic_order": "none"}, "notes_on_the_results": {"notes": ["By Löwdin's projections, Ir's d orbitals hold 8.22 electrons, and dxy + dx²−y² − (dxz + dyz)/2 − dz² is +0.15, with z along the axis of Vzz. These counts move charge from anions to cations, so they compare only between sites with like neighbours, and to about 0.03 electron. A positive imbalance makes Vzz more positive, but uneven p orbitals, which aren't counted, often outweigh it.", "At Ba1 and Ba2, a coarser mesh of k-points may change the gradient by up to a quarter, or by 0.04 × 10²¹ V/m² where it is small.", "The remaining notes are on the crystal's structure and ground state.", "No moments are counted, by the atomic spheres and the net moment, but the run that gives the ground state's energy is spin-polarised, which the real crystal may not be. Its spin density's absolute value adds up to 0.13 μB per atom. Other results here may be for a state without spin."]}, "run_times": {"this_property": ["Our DFT code, r²SCAN+rVV10 single point with electric field gradients, 2 runs (6 atoms, 800 eV cutoff): 73 s (882 k-points) and 88 s (1,728 k-points) on 16 vCPUs (AMD EPYC).", "Our DFT code, r²SCAN+rVV10 single point (6 atoms, 375 k-points, spin-polarised): 53 s on 16 vCPUs (AMD EPYC).", "Together these used 57 vCPU-minutes."]}}